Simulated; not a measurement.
{"subject": "Diffusion of one Na adatom on Ti(0001)", "series": ["Adatoms on Ti(0001), in which the adatom changes", "Na adatoms on metals' close-packed faces, in which the substrate's metal changes"], "substrate": "The cell has Ti₆₄ and one adatom, in 11.60 × 11.60 Å at 60°, and is 22.2 Å high. It was cut from the hcp crystal (a = 2.901 Å in PBEsol, and r²SCAN+rVV10's c/a of 1.580), with close-packed rows along x, and its lowest 32 atoms are held. In PBEsol the slab's moments of over 0.3 μB are all parallel. The clean slab was relaxed in each semilocal method, also from one random shake, which found nothing lower by over 0.02 eV. No other reconstruction was tried, whatever the real face does.", "method": {"PBEsol": "Plane-wave PAW in the DFT code, with a cutoff of 420 eV (the middle of a smooth one), 3 × 3 k-points centred on Γ, Gaussian smearing of 0.15 eV extrapolated to zero, and a dipole correction. Spin is collinear, with a free moment. Each site and saddle is converged to 0.03 eV/Å on DFT's own forces, and each saddle's DFT curvature along its path is negative or nearly zero, unless a doubt says otherwise. Forces had an SCF tolerance of 1e-6 eV an atom, which is looser than the default. Each energy had the default, and the program's search for lower electronic states. In a magnetic slab that search keeps the order of the slab's moments.", "r²SCAN+rVV10": "Converged in the same way at its own lattice constant (+0.9%), with a cutoff of 450 eV. PBEsol's points didn't give its barriers, so it had a search of its own, from those paths.", "RPBE": "Converged in the same way at its own lattice constant (+2.3%), with a cutoff of 420 eV. Its points began at PBEsol's, and it had no search of its own for other sites or paths.", "search": "The learned potential PET-MAD-S v1.6.0 and then PET-OMAD-S v1.0.0, corrected to this case's 25 PBEsol points, proposed the structures. From 6 unlike places it found 4 sites and traced 4 paths between sites, and 6 exchanges with one surface atom, of which DFT followed the lowest if it came within about 0.6 eV of the hops. Every energy here is DFT's, but which sites a saddle joins, and the stability of each point in other directions, rest on that corrected potential. An exchange that DFT didn't follow can still end far below the adatom's lowest site.", "left_out": "The energies have no zero-point or thermal part, and no spin–orbit coupling. The cell is neutral, and the surface has no defects but those named."}, "known_errors": ["Against 87 measured barriers on flat faces, mostly of metals, r²SCAN+rVV10's median error is 26% (0.08 eV), more often too high than too low, which misses our mark of 20%. Between cases that share an adatom or a substrate and differ by over 0.1 eV, it has the right order in 169 of 186 pairs, with a mean error of 47% of the mean difference. The measurements have errors too, and those of different laboratories sometimes differ severalfold. On the 67 that all three have, the median errors are 25% in r²SCAN+rVV10, 26% in PBEsol and 19% in RPBE.", "Against 26 measured adsorption energies of metal atoms, nearly all on metals, r²SCAN+rVV10's median error is 26% (0.53 eV; always guessing the measured median gives 15%), and it binds too strongly in 21. That misses our mark of 10%.", "A harder search from other starts, begun on another potential, was made for 24 random cases of this sort. It changed none of 31 barriers by over 0.03 eV, and 2 more had a value in only one of the searches. Rearranged structures are only met by chance, and it met one over 0.1 eV below the usual search's lowest in 1 of those cases. In one its lowest site was 1.6 eV (20%) higher.", "In 15 random cases on flat metals, two more layers with a finer k-mesh and more vacuum changed barriers by a mean of 0.01 eV (2% of their mean size) and at most 0.03 eV, and adsorption energies by a mean of 0.04 eV (1% or less of their mean size) and at most 0.14 eV. In 1 case the larger cell gave no barrier. In one more the two cells' lowest sites were unlike structures, 2.8 eV apart.", "In 11 random cases on flat metals, a wider cell changed barriers by a mean of 0.01 eV (3% of their mean size) and at most 0.07 eV, and adsorption energies by a mean of 0.04 eV (1% of their mean size) and at most 0.11 eV. In one more the two cells' lowest sites were unlike structures, 1.1 eV apart."], "meanings": "An adsorption energy is from the clean slab and the free atom, and is negative where the atom binds. A barrier for hopping is the highest saddle on the lowest route that was found from the adatom's lowest site to a copy of it, less that site's energy. A structure counts as rearranged, and not as a site, if an atom of the slab has left its place, or if the adatom lies over 2 Å below where it would touch the slab from above (by covalent radii).", "doubts": ["Some of these results are doubtful; see the notes after them."], "energies_eV": {"barrier for hopping, in the easiest direction": {"PBEsol": 0.003, "r²SCAN+rVV10": 0.006, "RPBE": 0.009}, "adsorption energy": {"PBEsol": -2.086, "r²SCAN+rVV10": -1.82, "RPBE": -1.675}}, "agreement_between_methods": ["The barrier for hopping spans 0.006 eV among these 3 methods.", "The adsorption energy spans 0.411 eV among these 3 methods, or 22% of their mean size.", "They agree on the sign of each energy that more than one of them gives."], "rates_per_second": {"about": "At 25, 100, 250 and 400 °C, for crossing one copy of that saddle from the site that its barrier counts from, by transition-state theory with no tunnelling or recrossing. The prefactors haven't been checked against measurements, and an error of 0.1 eV in a barrier changes a rate 49-fold at 25 °C and 5.6-fold at 400 °C.", "hopping, in the easiest direction": {"prefactor": "6.2e12, 7.8e12, 1.1e13, 1.4e13 (assumed to be kT/h, so these rates may be tenfold off or more)", "note": "The barrier is under 3 kT from 25 °C in PBEsol, r²SCAN+rVV10 and RPBE. The motion is then no longer by separate hops, and the rate is only a scale.", "PBEsol": "5.5e12, 7.1e12, 1.0e13, 1.3e13", "r²SCAN+rVV10": "4.9e12, 6.5e12, 9.5e12, 1.3e13", "RPBE": "4.4e12, 5.9e12, 8.9e12, 1.2e13", "fastest_over_slowest": "1.3, 1.2, 1.1, 1.1"}}, "routes_in_PBEsol": {"barrier for hopping, in the easiest direction": "Routes of this height span the whole plane. On the corrected potential one of them has 4 moves, of 1.3, 0.4, 0.5 and 1.3 Å, and advances by (-1.4, 2.5) Å."}, "sites_and_saddles_in_PBEsol": {"lowest site": {"place": "the site atop an atom", "nearest_neighbours_A": "1 Ti at 2.93", "height_over_the_clean_slab's_outermost_atom_A": 2.72, "most_displaced_atom_of_the_slab": "Ti, by 0.22 Å", "adatom's_Hirshfeld_moment_muB_along_the_top_layer's": 0.01, "change_in_the_work_function_eV": -0.85, "atoms_around_the_adatom_A": "Na 0.00 0.00 0.00; Ti 0.01 0.01 -2.93; Ti -1.41 -2.48 -2.67; Ti -2.85 0.02 -2.67; Ti 1.43 -2.48 -2.67; Ti -1.44 2.48 -2.67; Ti 1.46 2.48 -2.67; Ti 2.88 0.02 -2.67"}, "saddle of the hop": {"energy_over_the_lowest_site_eV": 0.003, "place": "0.4 Å from an hcp hollow (above an atom of the second layer)", "nearest_neighbours_A": "1 Ti at 3.15, 1 Ti at 3.31, 1 Ti at 3.43", "height_over_the_clean_slab's_outermost_atom_A": 2.75, "most_displaced_atom_of_the_slab": "Ti, by 0.12 Å", "adatom's_Hirshfeld_moment_muB_along_the_top_layer's": 0.01, "change_in_the_work_function_eV": -0.86, "adatom's_rough_share_of_the_motion_along_the_path": 0.93, "atoms_around_the_adatom_A": "Na 0.00 0.00 0.00; Ti 1.02 -0.80 -2.87; Ti -0.44 1.70 -2.81; Ti -1.86 -0.79 -2.77; Ti 2.45 1.70 -2.70; Ti -0.43 -3.29 -2.70"}, "other site 1": {"energy_over_the_lowest_site_eV": 0.008, "place": "0.5 Å from an fcc hollow (above no atom of the second layer)", "nearest_neighbours_A": "1 Ti at 3.13, 1 Ti at 3.37, 1 Ti at 3.45", "height_over_the_clean_slab's_outermost_atom_A": 2.76, "most_displaced_atom_of_the_slab": "Ti, by 0.13 Å", "adatom's_Hirshfeld_moment_muB_along_the_top_layer's": 0.01, "change_in_the_work_function_eV": -0.87, "atoms_around_the_adatom_A": "Na 0.00 0.00 0.00; Ti -1.10 0.50 -2.89; Ti 1.80 0.50 -2.80; Ti 0.35 -2.01 -2.78; Ti 0.36 2.96 -2.72; Ti -2.51 -2.00 -2.71"}}, "in_the_other_searches": {"r²SCAN+rVV10": {"lowest site": {"place": "an fcc hollow (above no atom of the second layer)", "nearest_neighbours_A": "2 Ti at 3.32, 1 Ti at 3.35", "size_of_the_adatom's_moment_muB": 0.05}, "saddle of the easiest hop": {"place": "0.5 Å from a bridge", "nearest_neighbours_A": "1 Ti at 3.16, 1 Ti at 3.38, 1 Ti at 3.56", "size_of_the_adatom's_moment_muB": 0.04}}}, "clean_surface": {"work_function_eV": {"PBEsol": 4.47, "r²SCAN+rVV10": 4.04, "RPBE": 4.0}, "top_layer's_d_band_centre_from_the_Fermi_level_eV": {"PBEsol": {"Ti": 1.05}}, "largest_Hirshfeld_moment_of_an_atom_muB": {"PBEsol": 0.77, "r²SCAN+rVV10": 1.68, "RPBE": 1.19}}, "free_atom": {"moment_muB": {"PBEsol": 1.0, "r²SCAN+rVV10": 1.0, "RPBE": 1.0}}, "notes_on_the_results": {"doubts": ["A barrier this small isn't resolved, and says only that the surface is flat to within about 0.01 eV.", "For the lowest site, saddle of the hop, other site 1 and clean slab, the program warned in PBEsol that it couldn't confirm the electronic state as the lowest."]}, "run_times": ["r²SCAN+rVV10 relaxation of a bulk metal in the DFT code (2 atoms): 12 s on 8 vCPUs (AMD EPYC).", "r²SCAN+rVV10 relaxation of a clean slab (64 atoms): 1,138 s on 16 vCPUs (AMD EPYC).", "PBEsol relaxation of a bulk metal in the DFT code (2 atoms): 9 s on 8 vCPUs (AMD EPYC).", "PBEsol relaxation of a clean slab, 2 runs (64 atoms): 132 to 874 s each on 16 vCPUs (AMD EPYC).", "search for sites and paths on the learned potential PET-MAD-S v1.6.0 (65 atoms): 361 s on 8 vCPUs (AMD EPYC).", "PBEsol single points that steer the search in the DFT code, 5 runs (65 atoms): 16 to 26 s each on one H100.", "search for sites and paths on the learned potential PET-OMAD-S v1.0.0, corrected to the DFT points so far, 9 runs (65 atoms): 69 to 566 s each on 8 vCPUs (AMD EPYC, Intel Xeon).", "PBEsol points that settle a minimum, and its search for lower states, in the DFT code, 5 runs (65 atoms): 59 to 71 s each on one H100.", "PBEsol points that settle a saddle, and its search for lower states, in the DFT code, 3 runs (65 atoms): 72 to 119 s each on one H100.", "PBEsol single point of a clean slab, with the search for lower states, in the DFT code (64 atoms): 888 s on 16 vCPUs (AMD EPYC).", "PBEsol states of a free atom in the DFT code (1 atoms): 9 s on 8 vCPUs (AMD EPYC).", "PBEsol single points for the adatom's vibrations in the DFT code, 2 runs (65 atoms): 25 to 30 s each on one H100.", "r²SCAN+rVV10 single point of a clean slab, with the search for lower states, in the DFT code (64 atoms): 332 s on 16 vCPUs (AMD EPYC).", "r²SCAN+rVV10 states of a free atom in the DFT code (1 atoms): 26 s on 8 vCPUs (AMD EPYC).", "r²SCAN+rVV10 points that settle a minimum, and its search for lower states, in the DFT code, 5 runs (65 atoms): 39 to 93 s each on one H100.", "r²SCAN+rVV10 points that settle a saddle, and its search for lower states, in the DFT code, 4 runs (65 atoms): 43 to 69 s each on one H100.", "r²SCAN+rVV10 single points that steer the search in the DFT code (65 atoms): 16 s on one H100.", "RPBE relaxation of a bulk metal in the DFT code (2 atoms): 9 s on 8 vCPUs (AMD EPYC).", "RPBE relaxation of a clean slab, 2 runs (64 atoms): 93 to 278 s each on 16 vCPUs (AMD EPYC).", "RPBE single point of a clean slab, with the search for lower states, in the DFT code (64 atoms): 273 s on 16 vCPUs (AMD EPYC).", "RPBE states of a free atom in the DFT code (1 atoms): 10 s on 8 vCPUs (AMD EPYC).", "RPBE points that settle a minimum, and its search for lower states, in the DFT code, 4 runs (65 atoms): 40 to 58 s each on one H100.", "RPBE points that settle a saddle, and its search for lower states, in the DFT code, 2 runs (65 atoms): 52 to 53 s each on one H100."]}